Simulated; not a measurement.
{"formula": "Cs2CePd3F12", "space_group": "R-3m", "property": "Bader charges", "method": {"name": "r²SCAN, with Bader's analysis of the density", "program": "our DFT code", "known_error": "In our tests on over 100 crystals, our DFT code's and VASP's mean charges of an element differed by 0.01 e in the median, and by about 0.3 e at most, in perchlorates, where our DFT code's match a calculation with all the electrons."}, "notes": ["Sites are numbered by element in the order of the structure's list, and are given only where an element's atoms differ by 0.05 e or more.", "A Bader charge is not an oxidation state: in a salt it's usually smaller, and in an alloy it also counts how the atoms share the space.", "Our own script averages the atoms' charges, and gives any maximum of the density on a bond between two like atoms of a non-metal or metalloid to those atoms.", "The remaining notes are on the crystal's structure and ground state.", "In our tests on compounds of Rh, Ir, Pd, Pt or Au with oxygen or a halogen, the gap in r²SCAN was typically 30 to 50% narrower than HSE06's, which may itself be too wide."], "structure": {"cell": {"a": 6.842, "c": 24.776}, "sites": [["Cs", "6c", 0, 0, 0.38], ["Ce", "3a", 0, 0, 0], ["Pd", "9d", 0.5, 0, 0.5], ["F", "18h", 0.1396, 0.8604, 0.1969], ["F", "18h", 0.1528, 0.8472, 0.9526]], "relaxed_in": "r²SCAN", "starting_structure": "a calculated one from the Alexandria database"}, "values": {"mean_charges_e": {"Cs": 0.94, "Ce": 2.58, "Pd": 1.17, "F": -0.66}, "charges_of_unlike_sites_e": {"F1": -0.59, "F2": -0.74}, "mean_basin_volumes_Å3": {"Cs": 36.8, "Ce": 15.5, "Pd": 18.4, "F": 15.7}}, "ground_state": {"method": "r²SCAN", "program": "our DFT code", "energy_above_hull_meV_per_atom": 92, "magnetic_order": "none"}, "run_times": {"this_property": ["Our DFT code, r²SCAN single point with Bader charges (18 atoms, 196 k-points): 80 s on 4 vCPUs (Intel Xeon)."]}}